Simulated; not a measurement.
{"formula": "C9H8O4S", "space_group": "P-1", "property": "point defect", "of": {"defect": "O vacancy", "site": ["O", "2i", 0.2356, 0.6136, 0.8922]}, "method": {"name": "r²SCAN+rVV10 supercell at one k-point, searched from several starting structures in PBEsol, corrected for its size, and set against HSE06's band edges", "program": "VASP 6.6.1, with our DFT code for the band edges and the permittivity, and pydefect 0.10.1 for the correction", "known_error": "Seven anion vacancies' levels were 0.6 eV from measured ones on average; formation energies were 0.5 eV off for Schottky and Frenkel pairs, nearly all in halides, and a like calculation of neutral oxygen vacancies was 0.8 eV off."}, "notes": ["The remaining notes are on the crystal's structure and ground state.", "In a crystal of molecules, the gap in r²SCAN+rVV10 was typically 35 to 45% narrower than by G₀W₀ in our tests."], "caution": "Some of these results are doubtful; see the notes after them.", "structure": {"cell": {"a": 4.93, "b": 9.193, "c": 10.487, "alpha": 69.69, "beta": 80.23, "gamma": 78.25}, "sites": [["C", "2i", 0.0872, 0.4215, 0.276], ["C", "2i", 0.0892, 0.2974, 0.7901], ["C", "2i", 0.0874, 0.7147, 0.2957], ["C", "2i", 0.0865, 0.4475, 0.8001], ["C", "2i", 0.2469, 0.9794, 0.8264], ["C", "2i", 0.2593, 0.4361, 0.3607], ["C", "2i", 0.2587, 0.584, 0.369], ["C", "2i", 0.2612, 0.4692, 0.8898], ["C", "2i", 0.3555, 0.9956, 0.6797], ["H", "2i", 0.0314, 0.9586, 0.8485], ["H", "2i", 0.0823, 0.3081, 0.2672], ["H", "2i", 0.102, 0.8265, 0.3043], ["H", "2i", 0.3718, 0.8754, 0.8904], ["H", "2i", 0.3023, 0.9407, 0.5266], ["H", "2i", 0.3931, 0.3339, 0.4188], ["H", "2i", 0.3944, 0.6006, 0.4322], ["H", "2i", 0.3697, 0.6166, 0.9539], ["O", "2i", 0.2136, 0.933, 0.6228], ["O", "2i", 0.2356, 0.6136, 0.8922], ["O", "2i", 0.4204, 0.3594, 0.9597], ["O", "2i", 0.4394, 0.9419, 0.3789], ["S", "2i", 0.307, 0.1321, 0.884]], "relaxed_in": "r²SCAN+rVV10", "starting_structure": "a measured one from the Crystallography Open Database"}, "values": {"host_band_gap_eV": 3.33, "stable_charges": [0, -1], "transition_levels": [{"charges": "0/-1", "above_valence_band_eV": 3.02, "below_conduction_band_eV": 0.31}], "formation_energy_with_fermi_level_at_valence_band_top_eV": {"0": 0.91, "-1": 3.94}, "formation_energy_with_fermi_level_in_mid_gap_eV": 0.91, "growth_for_these_energies": {"chemical_potentials_from_elements_at_0_K_eV": {"O": -2.08}, "in_equilibrium_with": ["the phases into which the crystal would decompose, in its place", "elemental C", "solid H₂O from the Materials Project", "solid CO₂ from the Materials Project"]}, "unpaired_electrons": {"0": 0, "-1": 1}, "capture_of_a_carrier": {"charge_before": -1, "captures": "hole", "zero_phonon_line_eV": 3.02, "relaxation_energy_eV": 0.39, "mean_phonon_energy_meV": 140, "huang_rhys_factor": null, "classical_barrier_to_nonradiative_capture_eV": 4.4, "emission_peak_if_radiative_eV": 2.63, "emission_width_at_300_K_eV": 0.55}}, "ground_state": {"method": "r²SCAN+rVV10", "program": "our DFT code", "energy_above_hull_meV_per_atom": 179, "magnetic_order": "none"}, "notes_on_the_results": {"notes": ["Charges from +2 to −2 were calculated, in a supercell of 88 atoms whose images lie 9.5 Å apart. There, at one mean-value k-point, away from Γ, VASP relaxed ten defect structures with PBEsol, and then, with r²SCAN+rVV10, the best at each charge that the defect held. A relaxation stops, often at its first step in the second functional, once it is predicted to gain under 4 meV more in the first or 8 meV in the second, and that gain is counted. One that runs out of steps may have up to 50 meV left. The size correction (after Kumagai and Oba) uses a static permittivity of 2.8 to 4.5 by axis. Of three sites it is on the one that is lowest at a charge of 0, by 0.21 and 0.26 eV in PBEsol. Its other charges were started only there, and on another site its levels may differ. Of the four sites that O has, only three were calculated.", "Aligned by the mean electrostatic potential, HSE06's valence-band top lies 0.36 eV below r²SCAN+rVV10's, and its conduction-band bottom 0.39 eV above r²SCAN+rVV10's, whose gap is 2.59 eV with the supercell's settings. Unless it is said below, a deep level stays put while those edges move, so its depth changes by that edge's shift.", "At a charge of 0, one H atom nearby moves 1.0 Å, into the empty site, and then has 1 C at 1.10 Å. At a charge of −1, with one unpaired electron and 64% of the atoms' spin on four C and one O, one H atom nearby moves 1.0 Å, into the empty site, and then has 1 C at 1.10 Å.", "By these energies the crystal can't form from H₂ and O₂ at 1000 K and 1 bar (−0.71 eV for H and −1.10 eV for O), so, of the growths that its competing phases allow, the one that needs the least of those gases is taken, whether or not it is the best. These energies put the crystal 179 meV per atom above its competing phases of other formulas, so it is taken as level with them, which narrows the chemical potentials' range or fixes them.", "At a charge of −1 the defect can capture a hole from the valence-band top, which frees 3.02 eV. The atoms then move, by 1.9 amu^½ Å in mass-weighted distance, and give 0.39 eV to phonons, so the emission peaks at 2.63 eV. Of that relaxation, 0.11 eV is the correction for the cell's size, mostly for the ions' polarisation beyond it. The motion and its forces are only those within the cell. By the forces that set off that motion, the phonons' mean energy is 140 meV, and so the Huang–Rhys factor is 2.8. That makes the band 0.55 eV wide at half its height in the cold, and 0.55 eV at 300 K. The two states' parabolas cross 4.4 eV up, which is the classical barrier to capture without light. Any error in HSE06's gap passes into these energies. Stiff modes rule the phonons' mean energy, and far softer ones the atoms' motion, so that Huang–Rhys factor can't be trusted. In our tests in GaN, this method's emission peaks were 0.15 to 0.9 eV too low.", "These numbers aren't settled, and are only for information. With the Fermi level at the valence-band top, the formation energy came out at 8.24 eV at a charge of −2.", "No growth is in equilibrium with so unstable a crystal. Its own atoms' chemical potentials are on average 0.18 eV higher than those that are used, and one element's may be many times that, which would shift the formation energies, but not the levels.", "The level (0/−1) lies inside r²SCAN's own conduction band, and would leave the gap if it moved with that edge to HSE06's. By this method, the last electron at a charge of −1 is bound hardly more deeply, if at all, than one that traps itself in the perfect crystal, which gains 0.32 eV with its self-interaction avoided. So it may belong or pass to the host, and that charge may not be stable. Only the nearest neighbours are listed, so longer bonds may be left out. HSE06 often makes so wide a gap too narrow, by a few tenths of an eV or, in the widest, by over 2 eV, so levels may lie further from one edge or both than is given, and one just inside the true gap may be missed. The edges' error also passes into the formation energies of charged states, and of those with a shallow or localised carrier.", "The remaining notes are on the crystal's structure and ground state.", "Its volume ends 7% smaller than in the measured structure from which it began. The calculation leaves out thermal and zero-point expansion."]}, "run_times": {"this_property": ["Our DFT code, r²SCAN single point, 2 runs (44 atoms): 6 s (24 k-points) and 16 s (96 k-points) on 16 vCPUs (AMD EPYC).", "Our DFT code, r²SCAN single point with band energies, 4 runs (44 atoms): from 10 s (54 k-points, bands at 4 k-points) to 16 s (24 k-points, bands at 46 k-points) on 16 vCPUs, summing to 53 s.", "Our DFT code, HSE06 single point with band energies (44 atoms, 30 k-points, bands at 2 k-points): 2.8 min on 32 vCPUs (Intel Xeon).", "Our DFT code, r²SCAN DFPT Γ-point phonons, permittivity and Born charges with their ground state (44 atoms, 36 k-points, further k-points of its own for the field's response): 2.4 min on 16 vCPUs (Intel Xeon).", "pydefect, finite-size charge corrections, 10 runs: 2 to 4 s each on 4 vCPUs, summing to 25 s.", "Its runs, timed or not, include those on the perfect crystal, and any on an element, but not those behind its hull of competing phases."]}}